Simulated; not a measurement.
{"formula": "Sc2GeTe", "space_group": "P6_3/mmc", "property": "relaxed structure and formation energy", "method": {"name": "r²SCAN", "program": "dft", "known_error": "On compounds other than oxides and halides in our tests, it missed measured formation enthalpies by 0.06 eV per atom and volumes by 1.6% on average. Its competing phases and elements may have used any of our builds. Put on one zero, their energies agreed within 0.13 meV per atom in nine of ten, but about one magnetic run in fifty ended in another state."}, "notes": ["A learned potential took the relaxation's first steps, and DFT finished it. No distortion of lower symmetry was looked for, except any that an order of spins or orbitals brings, so the crystal may be unstable against one.", "The values with spin–orbit coupling rest on a further run, with no atom moved. All the others leave it out.", "The hull is built from a list of measured and predicted phases of these elements, in the same method. Most of those were relaxed by a learned potential and then loosely by DFT, which in a few left the potential's cell as it was.", "In our tests the cohesive energies of 22 transition metals missed by 0.4 eV per atom on average, and a compound carries its elements' errors in proportion.", "The states at the Fermi level are averaged over about 0.1 eV.", "The formation energy is relative to hcp Sc (ferromagnetic in r²SCAN, unlike the real metal; the moments lower that metal by about 40 meV per Sc atom), diamond Ge and trigonal Te."], "caution": "Some of these results are doubtful; see the notes after them.", "structure": {"cell": {"a": 4.018, "c": 13.396}, "sites": [["Sc", "4f", "1/3", "2/3", 0.6078], ["Ge", "2a", 0, 0, 0], ["Te", "2c", "1/3", "2/3", 0.25]], "relaxed_in": "r²SCAN", "before_relaxation": {"source": "a guess, made by putting other elements into another crystal's structure, and relaxing or resizing it with learned potentials", "space_group": "P6_3/mmc", "cell": {"a": 4.016, "c": 13.368}, "sites": [["Sc", "4f", "1/3", "2/3", 0.6073], ["Ge", "2a", 0, 0, 0], ["Te", "2c", "1/3", "2/3", 0.25]]}}, "values": {"formation_energy_eV_per_atom": -1.204, "energy_above_hull_meV_per_atom": 0, "cohesive_energy_eV_per_atom": 4.76, "band_gap_eV": 0.0, "states_at_fermi_level_per_eV_per_atom": 0.15, "unenhanced_sommerfeld_coefficient_mJ_per_K2_per_mol_of_atoms": 0.35, "density_g_per_cm3": 5.14, "volume_Å3_per_atom": 23.41, "magnetic_order": "none", "formation_energy_with_spin_orbit_eV_per_atom": -1.2, "band_gap_with_spin_orbit_eV": 0.0, "states_at_fermi_level_with_spin_orbit_per_eV_per_atom": 0.15, "dimensions_of_bonding": 3, "is_polar": false, "nearest_neighbours_Å": {"Sc–Ge": 2.73, "Sc–Te": 3.0}, "neighbours": {"Sc": "3 Ge at 2.73 Å and 3 Te at 3.00 Å", "Ge": "6 Sc at 2.73 Å [octahedron, angles 85 to 95°]", "Te": "6 Sc at 3.00 Å [TeSc₆ trigonal prism]"}, "shortest_distances_of_other_pairs_Å": {"Sc–Sc": 3.7}, "lowest_mixture_of_other_formulas": [{"formula": "Sc3GeTe2", "space_group": "Fddd", "share_of_atoms": 0.75, "formation_energy_eV_per_atom": -1.263, "structure_is_from": "Alexandria"}, {"formula": "ScGe", "space_group": "Cmcm", "share_of_atoms": 0.25, "formation_energy_eV_per_atom": -0.895, "structure_is_from": "the Materials Project"}], "energy_above_that_mixture_meV_per_atom": -33}, "notes_on_the_results": {"notes": ["Through its 3 Te, Sc shares a face with 1 Sc, and corners with 12 Sc (Sc–Te–Sc 84 to 135°). That count leaves out Ge.", "Learned potentials relaxed some other structures of this formula and put them higher, and DFT didn't calculate them, so one may still be lower. The nearest is in space group R-3m, and is estimated to lie about 20 meV per atom higher.", "The relaxed crystal is itself among the listed phases, one built by analogy with a form of Sc₂CTe.", "No lower state came from starting with parallel spins.", "Its electrons could fill whole bands, but these overlap the next by at least 0.85 eV."]}, "run_times": {"relaxation_and_ground_state": ["The learned potential PET-MAD, first guess at the structure, which DFT may not use (8 atoms): 12 s on 4 vCPUs (AMD EPYC).", "r²SCAN single point, 5 runs (8 atoms): from 6 s (243 k-points, light settings) to 17 s (576 k-points) on 4 vCPUs (AMD EPYC), summing to 58 s.", "r²SCAN relaxation (8 atoms, 243 k-points, 5 steps): 15 s on 4 vCPUs (AMD EPYC).", "r²SCAN single point with band energies (8 atoms, 300 k-points, bands at 108 k-points): 19 s on 4 vCPUs (AMD EPYC).", "r²SCAN single point with density of states (8 atoms, 147 k-points, 1,176-point k-mesh for the density of states): 10 s on 4 vCPUs (AMD EPYC).", "r²SCAN+SOC single point with density of states (8 atoms, 147 k-points, 1,176-point k-mesh for the density of states): 13 s on 16 vCPUs (AMD EPYC).", "Together these used 11 vCPU-minutes."]}}